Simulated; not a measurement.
{"property": "core-level binding energies and their shifts (XPS)", "surface": "bare W(110)", "species": "H2O (water), adsorbed whole. Its O is bonded to 1 W of the surface.", "structure_from": "r²SCAN+rVV10 in our DFT code relaxed it, after a search with a learned potential. It's the lowest structure found in which the adsorbate stays whole, and its reactions, which may lead lower, weren't searched for. In that functional it lies at -0.86 eV from the clean slab and the free adsorbate.", "series": ["Core levels after adsorption of the hydrides of C, N, O and F on bare W(110), changing the element", "Core levels after adsorption of the hydrides of group 16 on bare W(110), changing the element", "Core levels after adsorption of water and the alcohols, ROH, on bare W(110), changing the group R", "Core levels after adsorption of OHx on bare W(110), changing the number of H", "Core levels after adsorption of oxidants on bare W(110), changing the oxidant", "Core levels after adsorption of H2O on the close-packed faces of bare metals, changing the metal", "Core levels after adsorption of H2O on the metals, nitrides and oxides that meet in selective deposition, changing the surface"], "slab": "The slab was cut from the bulk crystal, with 4 atomic layers. The lowest 2 are held at the bulk's places. Here its cell has 64 W, O and 2 H in all, on 1.13 nm², which makes 0.88 of the added species per nm².", "definition": "A binding energy is the energy that takes one electron out of that atom's core shell, with the other electrons relaxed and the nuclei held, as in the main line of an X-ray photoelectron spectrum (XPS). It counts from the Fermi level. For a shift from a gas, the clean face's work function is added. A shift is this line less the other, so that a positive one is a higher binding energy. Its initial-state part is the change in the depth of the shell's Kohn–Sham level without a hole, and its final-state part is the rest, which is negative where the hole is better screened. Satellites, multiplets and vibrations are left out.", "method": "Plane-wave PAW DFT in VASP 6.6.1, in r²SCAN, RPBE and PBEsol, all on that one structure, with a cutoff of 450 eV, real-space projectors, Gaussian smearing of 0.15 eV, a Γ-centred 3×3 mesh, and the Coulomb kernel cut off across the vacuum. The PAW files are W_sv_GW, O and H. Each energy is the difference of two self-consistent total energies, with and without the hole (ΔSCF). The hole is spherical and has no spin, and the rest of the core is frozen. The runs have no spin. The electron goes to the Fermi level. Our own classical correction, for a charge and its mirror image with the calculated dipole, takes out the repulsion of the hole's periodic images. Charges are Bader's, from critic2, and count the hole's own. They're only a rough guide to a shift, since a hole makes its atom's basin swell, and the border between two atoms of one element moves easily. So a species' gain of Bader electrons overstates what the hole draws from the slab, most of all where its atom is bonded to the surface. A bond here is a distance within about 0.4 Å of the sum of two covalent radii.", "scale": "The calculation gives only differences, so each functional is made to match one measured line of each element, which no shift depends on: O 1s at 539.9 eV in H2O gas (as given by Ozaki et al., 2016); W 4f7/2 at 31.4 eV from the Fermi level in tungsten (as given by the X-Ray Data Booklet).", "known_errors": "Our lab check was on faces of metals, clean and with atoms or small molecules. r²SCAN missed 19 measured shifts of the substrate's own top atoms by 0.07 eV on average, or 20% of their mean size (RPBE by 0.06 eV and PBEsol by 0.06 eV), and by 0.1 at most, and had the right sign in 15 of the 15 of 0.2 eV or more. It missed 34 binding energies by 0.20 eV on average, or 0.05% (RPBE by 0.26 eV and PBEsol by 0.27 eV), and by 0.7 at most. In a change of those from one species or surface to another it missed by 0.29 eV, or 23% of the changes' mean size. That met our own marks. It had no case like this one, with such a species on this sort of substrate, so these values' errors may be larger. On the molecules by which we chose the PAW files, r²SCAN's shifts differed on average from those of all-electron PySCF, whose whole core relaxes, by 0.03 eV for O (2%; 8 molecules; 0.05 eV in the final-state part alone) and 0.07 eV for W (1%; 4 molecules; 0.03 eV in the final-state part alone). In tests on Al, Cu or Ru, a line moved by 0.02 eV on average and 0.07 at most with the holes twice as far apart, at the same coverage (6 holes, in PBEsol); by 0.01 eV on average and 0.02 at most with a finer k-mesh (6 holes, in PBEsol); by 0.04 eV on average and 0.14 at most with a cutoff of 600 eV and exact projectors (6 holes, in r²SCAN). At the top of a tall species the holes' distance moved one by 0.11 eV. No thicker slab of a metal was tested. No shift of a surface species from a free molecule was checked against measurements, and such a one also has the error of the face's vacuum level. The lines are for this coverage, and include the field of the species in the other cells. In three PBEsol tests outside metals, a quarter of the coverage moved a line by 0.14 to 0.37 eV, or 14 to 27% of the species' change to the vacuum level. A line also depends on its structure: bonds 0.02 Å shorter moved one molecule's Hf 4f by 0.22 eV.", "substrate": {"about": "Its own lines are of a hole in a supercell of 64 atoms of the bulk crystal, at the slab's calculated lattice. The scales' crystals have lattices of their own, so even a pure metal's line can differ a little from the one that sets its scale.", "binding_energy_eV": {"W 4f7/2": {"r²SCAN": 31.39, "RPBE": 31.39, "PBEsol": 31.39}}, "clean_face's_work_function_eV": {"r²SCAN": 4.92, "RPBE": 4.68, "PBEsol": 4.92}, "work_function_with_the_species_in_r²SCAN_eV": 4.38}, "lines": [{"line": "O 1s", "atom": "O1", "which_is": "O in H2O, bonded to 2 H, and to W of the surface", "atoms_like_it_with_itself": 1, "bond_lengths_ang": {"H": [0.97, 0.97], "surface W": [2.26]}, "height_over_the_clean_face's_outermost_heavy_atom_ang": 2.4, "binding_energy_eV": {"r²SCAN": 533.73, "RPBE": 533.66, "PBEsol": 533.67}, "shifts": [{"from": "free H2O's O bonded to 2 H", "eV": {"r²SCAN": -1.25, "RPBE": -1.56, "PBEsol": -1.31}, "initial-state_part_in_r²SCAN_eV": 2.67, "final-state_part_in_r²SCAN_eV": -3.92}], "in_r²SCAN": {"bader_charge_without_and_with_the_hole_e": [-1.32, -1.06], "species'_gain_of_bader_electrons_with_the_hole": 0.56, "correction_for_the_hole's_images_already_included_eV": 0.0}}, {"line": "W 4f7/2", "atom": "W2", "which_is": "surface W bonded to 10 W, and to O of the species", "atoms_like_it_with_itself": 1, "bond_lengths_ang": {"W": "2.75 to 3.18", "species O": [2.26]}, "height_over_the_clean_face's_outermost_heavy_atom_ang": 0.1, "binding_energy_eV": {"r²SCAN": 31.4, "RPBE": 31.39, "PBEsol": 31.4}, "shifts": [{"from": "the substrate's own line", "eV": {"r²SCAN": 0.01, "RPBE": 0.0, "PBEsol": 0.01}, "initial-state_part_in_r²SCAN_eV": 0.16, "final-state_part_in_r²SCAN_eV": -0.15}], "in_r²SCAN": {"bader_charge_without_and_with_the_hole_e": [0.21, -0.37], "correction_for_the_hole's_images_already_included_eV": 0.0}}], "agreement_of_the_functionals": {"shifts_whose_sign_they_agree_on": 1, "shifts_whose_sign_they_disagree_on": 0, "other_shifts_within_0.1_eV_of_zero_in_one_or_more": 1, "their_mean_span": "0.16 eV, or 25% of the shifts' mean size"}, "clean_face's_top_atoms'_binding_energies_in_r²SCAN_eV": ["W bonded to 10 W, 0.0 Å deep: 31.16", "W bonded to 14 W, 2.2 Å deep: 31.40"], "structure": {"about": "In Å, with z along the outward normal. The atoms with lines are numbered, and the rest of the species and the slab's nearest atoms follow.", "cell_ang": [[10.951, 0.0, 0.0], [-3.65, 10.325, 0.0], [0.0, 0.0, 20.0]], "atoms": ["O1 0.00 0.00 0.00", "W2 0.03 -0.01 -2.26", "H 0.85 0.35 0.32", "H -0.08 -0.92 0.31", "W -0.87 2.58 -2.37", "W -2.72 -0.03 -2.38", "W -0.88 -1.31 -4.52", "W 0.95 1.27 -4.52", "W 0.94 -2.61 -2.38", "W 2.79 -0.01 -2.38", "W -1.78 1.27 -4.52", "W 1.85 -1.30 -4.52", "W 1.87 2.58 -2.36", "W -1.80 -2.61 -2.37"]}, "run_times": ["the ground state of a slab in VASP, in PBEsol and then RPBE and then r²SCAN (67 atoms): 5,506 s on 16 vCPUs (AMD EPYC).", "a core hole of a slab in VASP, in PBEsol and then RPBE and then r²SCAN, 2 runs (67 atoms): 3,999 to 7,051 s each on 16 vCPUs (AMD EPYC)."]}